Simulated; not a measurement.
{"formula": "CaHBr", "space_group": "Cmcm", "property": "band gap", "method": {"name": "HSE06, without phonons or spin–orbit coupling, but for the values that name the coupling", "program": "dft"}, "notes": ["Coordinates of k are in the reciprocal axes of the conventional cell."], "caution": "The crystal's structure or ground state is in some doubt; see the notes after the results.", "structure": {"cell": {"a": 3.79, "b": 17.481, "c": 3.801}, "sites": [["Ca", "4c", 0, 0.1759, 0.25], ["H", "4c", 0, 0.7501, 0.25], ["Br", "4c", 0, 0.4018, 0.25]], "relaxed_in": "r²SCAN+rVV10", "starting_structure": "a calculated one from the Alexandria database"}, "values": {"band_gap_eV": 5.4, "gap_type": "direct", "valence_top_at": "Γ", "conduction_bottom_at": "Γ", "least_direct_gap_eV": 5.4, "band_gap_with_spin_orbit_eV": 5.38}, "ground_state": {"method": "r²SCAN+rVV10", "program": "dft", "energy_above_hull_meV_per_atom": 17, "band_gap_eV": 4.67, "magnetic_order": "none"}, "notes_on_the_results": {"notes": ["The valence bands are as high at the zone-boundary point k = (0, 1, 0), to within 0.01 eV.", "The gap with spin–orbit coupling is HSE06's, less the 0.02 eV that the coupling takes from the gap in r²SCAN on this structure.", "The remaining notes are on the crystal's structure and ground state.", "The crystal lies 17 meV per atom above another structure of this formula, a measured one (COD 9009166) in space group P4/nmm."], "on_the_method": {"known_error": "In our tests on ten ionic halides to which it gave 4 to 6 eV, HSE06 was 1.1 to 2.6 eV narrower than the measured band gap."}}, "run_times": {"this_property": ["HSE06 single point with band energies (6 atoms, 60 k-points, bands at 7 k-points): 7 s on 16 vCPUs (Intel Xeon).", "r²SCAN single point, 2 runs (6 atoms): 4 s (72 k-points) and 6 s (360 k-points) on 4 vCPUs (Intel Xeon).", "r²SCAN single point with band energies, 2 runs (6 atoms, 72 k-points): 4 s (bands at 15 k-points) and 8 s (bands at 99 k-points) on 4 vCPUs (Intel Xeon).", "r²SCAN+SOC single point with band energies (6 atoms, 72 k-points, with a search for the band edges over many further k-points): 7 s on 16 vCPUs (Intel Xeon).", "Together these used 5.2 vCPU-minutes.", "Of these, the runs added for a study of the band edges with spin–orbit coupling (methods run: r²SCAN, r²SCAN+SOC) used 3.3 vCPU-minutes.", "A calculation may also rest on runs that weren't added for it."]}}